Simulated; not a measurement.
{"formula": "MgMn5O9F", "space_group": "P1", "property": "magnetic ground state among collinear orders", "method": {"name": "r²SCAN+U (U = 1.7 eV on Mn)", "program": "dft", "known_error": "On oxides and halides with a U in our tests, it told rightly whether a magnet has a net moment or is an antiferromagnet in 158 of 184, missed measured ordered moments by 0.3 μB on average, and gave an order to 10 of 11 that really have none. Its competing phases and elements may have used any of our builds. Put on one zero, their energies agreed within 0.13 meV per atom in nine of ten, but about one magnetic run in fifty ended in another state."}, "notes": ["The moments are spins alone, and a site's is that within a sphere whose radius is about 0.4 of its atom's shortest bond.", "A label such as Mn1 counts that element's sites, in the structure's order.", "In our tests on oxides, the gap in r²SCAN with a U missed measured ones by 0.5 eV on average, and was about as often too wide as too narrow."], "caution": "Some of these results are doubtful; see the notes after them.", "values": {"magnetic_order": "ferrimagnetic", "kind_of_order_is_decided_in_this_method": false, "net_moment_μB_per_formula_unit": 10.0, "magnetisation_T": 0.63, "site_moments_μB": {"Mn1": -3.28, "Mn2": 2.67, "Mn3": 3.33, "Mn4": 2.62, "Mn5": 3.34, "O1": -0.03, "O4": -0.06, "O6": -0.05, "O7": -0.04, "O8": 0.06}, "list_of_orders": [{"order": "spins opposed in none of the Mn1–Mn3 pairs at 2.83 Å, all of the Mn2–Mn5 pairs at 2.88 Å, all of the Mn1–Mn4 pairs at 2.88 Å and none of the Mn3–Mn5 pairs at 4.97 Å", "energy_meV_per_magnetic_atom": -0.6}, {"order": "spins opposed in none of the Mn1–Mn3 pairs at 2.83 Å, all of the Mn2–Mn5 pairs at 2.88 Å, all of the Mn1–Mn4 pairs at 2.88 Å and all of the Mn3–Mn5 pairs at 4.97 Å", "energy_meV_per_magnetic_atom": -0.3}, {"order": "the ground state's order (spins opposed in all of the Mn1–Mn3 pairs at 2.83 Å, none of the Mn2–Mn5 pairs at 2.88 Å, all of the Mn1–Mn4 pairs at 2.88 Å and none of the Mn3–Mn5 pairs at 4.97 Å)", "energy_meV_per_magnetic_atom": -0.3}, {"order": "parallel spins", "energy_meV_per_magnetic_atom": 0}]}, "structure": {"cell": {"a": 5.01, "b": 5.201, "c": 7.954, "alpha": 70.98, "beta": 72.58, "gamma": 78.13}, "sites": [["Mg", "1a", 0, 0, 0], ["Mn", "1a", 0.1023, 0.4732, 0.2875], ["Mn", "1a", 0.2964, 0.4986, 0.8895], ["Mn", "1a", 0.4772, 0.4773, 0.4896], ["Mn", "1a", 0.6982, 0.5196, 0.0855], ["Mn", "1a", 0.8804, 0.5049, 0.6965], ["O", "1a", 0.049, 0.292, 0.1165], ["O", "1a", 0.1191, 0.6512, 0.4601], ["O", "1a", 0.203, 0.2822, 0.772], ["O", "1a", 0.3573, 0.7149, 0.0274], ["O", "1a", 0.4708, 0.3119, 0.3075], ["O", "1a", 0.5185, 0.665, 0.6554], ["O", "1a", 0.6574, 0.3063, 0.9358], ["O", "1a", 0.7755, 0.7098, 0.2245], ["O", "1a", 0.9513, 0.7248, 0.8732], ["F", "1a", 0.8142, 0.2429, 0.5335]], "relaxed_in": "r²SCAN+U (U = 1.7 eV on Mn)", "starting_structure": "a calculated one from the Materials Project"}, "ground_state": {"method": "r²SCAN+U", "program": "dft", "energy_above_hull_meV_per_atom": 92}, "notes_on_the_results": {"notes": ["By their coarse meshes of k-points, the list's energies can be several meV off.", "Learned potentials relaxed some other structures of this formula and put them higher, and DFT didn't calculate them, so one may still be lower.", "The magnetic order is undecided, since the lowest states are too close to rank with confidence. One of them has opposed spins and no net moment, and the values are for another. Spins are opposed in all of the Mn1–Mn3 pairs at 2.82 Å and in all of the Mn1–Mn4 pairs at 2.87 Å.", "This is the lowest state found from 44 collinear starts. The list's distances and energies, per Mn, are from rougher runs with fewer k-points, on the structure relaxed from parallel spins. With the two compared states relaxed and with the full k-points, this state lies 1.6 meV per Mn below parallel spins. The order that is lowest in the list has no final run to set against this one, so the pattern of the opposed spins is in doubt. The gap depends on the order: in r²SCAN+U and on the same k-points, another state, with opposed spins and no net moment, has a gap that is 0.09 eV wider. In the rougher runs, an opposed order at −0.3 meV per Mn has a gap in r²SCAN+U that is 0.40 eV wider than parallel spins'. The list leaves out further states, from −0.2 up.", "The electrons with a U may settle in several states, and this is the lowest that a search found in this cell."]}}